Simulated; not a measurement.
{"property": "capture of carriers at a defect's level", "host": "α-Al₂O₃", "formula": "Al2O3", "space_group": "R-3c", "defect": "Cl on a site of O next to a vacancy of Al", "symbol": "Cl_O–v_Al", "level": "(+2/+1)", "series": ["Capture at the levels of Cl_O–v_Al in α-Al₂O₃", "Capture at the (+2/+1) level of Cl_O in α-Al₂O₃, alone and with a neighbouring defect", "Capture at the (+2/+1) level of v_Al in α-Al₂O₃, alone and with a neighbouring defect"], "method": "Every value is calculated by DFT, and not measured, in our plane-wave PAW DFT code. Each is under its method's name: the screened hybrid HSE06; DD-r²SCAN, which is r²SCAN with a share of 1/ε∞ = 0.322 of unscreened exact exchange; the middle-range hybrid HISS; or plain r²SCAN, whose gap is too narrow. The cell has 190 sites, on r²SCAN's lattice, with one mean-value k-point and smooth cutoffs centred on 510 eV (HSE06 and HISS) and 540 eV (DD-r²SCAN and r²SCAN). Each charge's start came from a search of many sites, shapes and spins in r²SCAN and HSE06, on an earlier build. HSE06 relaxed those starts. To find two states that a downhill path joins, one charge's structure is then given the other charge and relaxed. Each method relaxed both states at those spins, and followed each along the line through the minima, with closed shells kept unpolarised. Lower electronic states were searched for at both minima's structures, and not at the other points. The points take a looser SCF tolerance than the default, which moved a test's energy by under 0.2 meV. Where the carrier leaves its orbital on the defect, the difference of the two curves is extended as a straight line. Levels have Kumagai and Oba's correction (Phys. Rev. B 89, 195205), and count from that method's own band edges. The ions beyond the cell are added, as a second vibration that a point charge displaces, to the relaxation energies, Huang–Rhys factors, light, barriers and cross-sections. Cross-sections follow Alkauskas, Yan and Van de Walle (Phys. Rev. B 90, 075202), on each method's anharmonic curves. All take HSE06's electron–phonon coupling with the bands within 26 meV of the edge, uncorrected for the cell's charge, and a point charge's Sommerfeld factor at HSE06's harmonic mean mass. That analysis is by our own code. There is no spin–orbit coupling, dispersion term, vibrational entropy or narrowing of the gap by vibrations.", "lab_check": {"result": "This kind missed most of the marks that were set before it was compared with measurements. Only its levels passed. The figures are HSE06's, mostly for Si, Ge and GaN, and no gate oxide or silicon nitride was checked.", "levels": "Passed in HSE06 and DD-r²SCAN, and missed in the other two. 55 of 57 were found, and missed by 0.13 eV on average (10% of the gap), and by up to 0.67. DD-r²SCAN's missed by 0.13, HISS's by 0.18 and r²SCAN's by 0.28. Differences within a host missed by 0.14 eV, which is 90% of their mean size, though those over 0.2 eV had the right sign in 93% of pairs. The only three in oxides (Ga₂O₃ and ZnO) were all about 0.4 eV too shallow (34 to 71% of their depth). HSE06's gaps of GaN and AlN are 8% too narrow, and the other hybrids' 5 to 16% too wide. Oxides' gaps may be further off.", "relaxation_energies": "Missed. 20 were too large by 0.17 eV on average (53% of the measured mean), as an offset and not a factor, and the other hybrids' were larger still. In GaN about 0.07 eV of that comes from how the measured ones are defined. Changes within a host were good to 28%, and those over 0.1 eV had the right sign in 96% of pairs. Ten phonon energies were 37% too low, largely as they leave out the ions beyond the cell.", "light": "Missed. All 16 energies were too low, by 0.45 eV on average (17%; DD-r²SCAN's missed by 12% and HISS's by 11%) and by up to 1.3 in ZnO, though changes over 0.2 eV within a host all had the right sign. Ten widths in GaN were within 11% on average, but their order was unreliable.", "cross_sections": "Missed badly. 30 of 44 got a value. The 16 that release under three times their relaxation energy were off by a median factor of 10, and by up to 10⁵. The other 14 were off by a median factor of about 6,000, and by up to 10¹⁰ or more, nearly all too low, as were all 7 at attractive centres.", "barriers": "Missed. The cross-sections' own had a value for only 11, which missed by 0.02 eV on average, or as much as their size. Of the 16 classical barriers on the curves, 8 were under 0.1 eV, and the rest were 0.12 to 2.3 eV. So a high barrier or a small cross-section here doesn't show that the real capture is slow."}, "known_error": "A random sample, of 69 levels of 25 defects, was repeated in HSE06 in a cell about twice as large, at one k-point. In gaps over 2 eV the levels moved by 0.3% of the gap on average, the relaxation energies by 1.5% of their mean and the barriers by 5% of theirs. In narrower gaps those were 1.3%, 7% and 27%, the last mostly in a few cases. Cross-sections typically moved under twofold, but at worst by over 10⁵ (in Ge). By the later, fuller set of those repeats, about one in nine distances between the minima, and one in seven Huang–Rhys factors, moved by 10% or more. Searching 26 crossings in all coordinates changed their barriers by about 20% of their mean, and lowered 5 by over 0.1 eV. In a small cell, VASP's HSE06 repeated 172 sums of the two relaxation energies to 0.3% of their mean in the wider gaps, and to 0.5% in the narrower. In one more it ended in another electronic state, and was 55% higher. A barrier that rests on an extended curve is rough. Searching 61 defects again, with three times the random moves, found a lower state at 7 of their 183 stable charges (4%).", "definitions": "Q is the mass-weighted distance along the straight line from the higher charge's minimum (x = 0) to the lower's (x = 1). A charge's relaxation energy is its energy at the other's structure above its own minimum. Its phonon energy is from the cell's curvature along Q about that minimum, and its Huang–Rhys factor counts the phonons in its relaxation. A barrier on the curves is the least classical energy at which the two states meet, with the carrier at its band's edge. Tunnelling or a crossing off the line can make a real activation energy far lower, and a repulsive centre's field adds to it. Marcus's is (released − λ)²/4λ, for the mean relaxation energy λ, where the two are within twofold. A capture is inverted if it releases more than the final charge's relaxation energy. Light's energies are vertical ones, between the level and that band's edge. They're given where they lie in the gap and both charges keep the carrier on the defect, and don't show that it glows. A width is at half height, for a Gaussian. It takes one vibration along the line for all those in the cell, and so is narrower than they would give wherever soft and stiff ones both take part. A cross-section is for direct capture by many phonons alone, into one final structure, and is the coefficient over √(3kT/m), with the density-of-states mass. It leaves out capture through excited or hydrogen-like states, other vibrations, Auger capture and light, so a real one can be far larger. The carrier is taken to be in its band, though many oxides trap holes by themselves. A host's atom between the sites, with an empty site beside it, has sometimes just swung aside by about 1 Å, with its bonds whole. A small v is a vacancy.", "notes_with_values_in_HSE06_unless_they_name_another_method": ["Some of these results are doubtful; see the notes after them."], "band_gap_eV": {"HSE06": 8.11, "DD-r²SCAN": 10.15, "HISS": 9.45, "r²SCAN": 7.15}, "level_above_valence_band_eV": {"HSE06": 0.96, "DD-r²SCAN": 2.02, "HISS": 1.47, "r²SCAN": 0.72}, "distance_between_the_minima_u½Å": {"HSE06": 1.7, "DD-r²SCAN": 1.62, "HISS": 1.64, "r²SCAN": 5.24}, "longest_move_of_an_atom_Å": {"HSE06": 0.19, "DD-r²SCAN": 0.15, "HISS": 0.15, "r²SCAN": 0.74}, "part_of_each_relaxation_energy_from_ions_beyond_the_cell_eV": 0.39, "states": [{"charge": 2, "net_spin_μB": 2, "structure_in_HSE06": "One Cl lies 0.98 Å from a 6-fold site of Al, with 1 O at 1.65 Å and 2 Al at 2.52 to 2.55 Å. A 4-fold site of O is empty, 1.03 Å from the Cl.", "relaxation_energy_eV": {"HSE06": 1.17, "DD-r²SCAN": 1.47, "HISS": 1.46, "r²SCAN": 1.17}, "phonon_energy_meV": {"HSE06": 50, "DD-r²SCAN": 58, "HISS": 57, "r²SCAN": 48}, "Huang_Rhys_factor": {"HSE06": 19.0, "DD-r²SCAN": 22.0, "HISS": 22.0, "r²SCAN": 20.0}}, {"charge": 1, "net_spin_μB": 1, "structure_in_HSE06": "One Cl lies 0.88 Å from a 4-fold site of O, with 1 O at 1.66 Å and 2 Al at 2.39 to 2.43 Å. A 6-fold site of Al is empty, 1.13 Å from the Cl.", "relaxation_energy_eV": {"HSE06": 1.21, "DD-r²SCAN": 1.53, "HISS": 1.53, "r²SCAN": 0.45}, "phonon_energy_meV": {"HSE06": 55, "DD-r²SCAN": 62, "HISS": 62, "r²SCAN": 30}, "Huang_Rhys_factor": {"HSE06": 19.0, "DD-r²SCAN": 22.0, "HISS": 22.0, "r²SCAN": 5.4}}], "electron_capture": {"reaction": "Cl_O–v_Al(+2) + e⁻ → Cl_O–v_Al(+1)", "centre": "attractive", "energy_released_eV": {"HSE06": 7.15, "DD-r²SCAN": 8.13, "HISS": 7.97, "r²SCAN": 6.44}, "barrier_rests_on_an_extended_curve_in": "DD-r²SCAN and HISS", "barrier_on_the_curves_eV": {"HSE06": "not found, as the level stops moving", "DD-r²SCAN": "over 2.5", "HISS": "over 2.5", "r²SCAN": "over 2.5"}, "Marcus's_barrier_eV": {"HSE06": "over 2.5", "DD-r²SCAN": "over 2.5", "HISS": "over 2.5"}, "emitted_light_eV": {"HSE06": 5.94, "DD-r²SCAN": 6.6, "HISS": 6.44, "r²SCAN": 5.99}, "its_width_at_0_K_eV": {"HSE06": 0.58, "DD-r²SCAN": 0.77, "HISS": 0.77, "r²SCAN": 0.49}, "absorbed_light_that_frees_the_carrier_eV": {"DD-r²SCAN": 9.6, "HISS": 9.43}, "doubts_on_the_cross_section": "An attractive centre often captures much faster through its hydrogen-like states.", "direct_multiphonon_cross_section_at_300_K_cm²": {"DD-r²SCAN": "under 1e-24", "HISS": "under 1e-24"}, "in_HSE06": {"coupling_eV_per_u½Å": 0.0079, "coupling_taken_at": "Cl_O–v_Al(+1)", "Sommerfeld_factor_at_300_K": 20.0}}, "hole_capture": {"reaction": "Cl_O–v_Al(+1) + h⁺ → Cl_O–v_Al(+2)", "centre": "repulsive", "energy_released_eV": {"HSE06": 0.96, "DD-r²SCAN": 2.02, "HISS": 1.47, "r²SCAN": 0.72}, "barrier_rests_on_an_extended_curve_in": "DD-r²SCAN", "barrier_on_the_curves_eV": {"HSE06": 0.01, "DD-r²SCAN": 0.06, "HISS": 0.0}, "Marcus's_barrier_eV": {"HSE06": 0.01, "DD-r²SCAN": 0.05, "HISS": 0.0}, "emitted_light_eV": {"DD-r²SCAN": 0.55}, "absorbed_light_that_frees_the_carrier_eV": {"HSE06": 2.17, "DD-r²SCAN": 3.54, "HISS": 3.0, "r²SCAN": 1.16}, "direct_multiphonon_cross_section_at_300_K_cm²": {"HSE06": 5.7e-19, "DD-r²SCAN": 2e-19, "HISS": 6.1e-19}, "its_range_among_the_hybrids_in_decades": 0.5, "in_HSE06": {"coupling_eV_per_u½Å": 0.0086, "coupling_taken_at": "Cl_O–v_Al(+2)", "Sommerfeld_factor_at_300_K": 0.0013, "coefficient_at_300_K_cm³_per_s": 4.5e-12, "cross_section_cm²": {"150 K": 8.1e-20, "450 K": 1.3e-18}, "its_activation_energy_near_300_K_eV": 0.06}}, "agreement_between_methods": {"the_level_lies": {"in the gap's lower half": "HSE06, DD-r²SCAN, HISS and r²SCAN"}, "the_lower_barrier_on_the_curves_is": {"the hole's": "DD-r²SCAN, HISS and r²SCAN"}, "the_electron's_capture_is": {"inverted": "HSE06, DD-r²SCAN, HISS and r²SCAN"}, "the_hole's_capture_is": {"not inverted": "HSE06 and r²SCAN", "inverted": "DD-r²SCAN and HISS"}, "range_of_λ_among_the_hybrids_as_percent_of_its_mean": 22}, "atoms_in_HSE06": {"orbital_that_takes_the_carrier": "By Löwdin's projections at x = 0.5 and one k-point, which can make like atoms differ, it has 60% on O2 (mostly p), 10% on Cl1 (mostly p) and 9% on O5 (mostly p), and 3% on the half of the atoms that is furthest from the defect.", "bonds_and_near_distances_that_change_most_Å_from_+2_to_+1": ["Al3–Cl1 2.550 → 2.391", "Cl1–O2 2.31 → 2.46", "O2–Al6 1.877 → 1.764", "O2–Al4 1.926 → 1.822", "Al6–O8 1.894 → 1.993", "Al2–Cl1 2.519 → 2.426", "O2–Al5 1.930 → 1.841"], "columns": "atom | place at x = 0, in Å from the defect's middle | move to x = 1, in Å | moments at x = 0 and 1, in μB | Bader charges likewise", "nearest_atoms": ["Cl1 | -0.39 -0.21 0.27 | 0.18 0.06 -0.01 | 0.16 0.03 | 0.23 0.11", "O1 | -0.42 -1.13 1.64 | 0.06 0.03 -0.02 | 0.01 0.01 | -1.08 -1.08", "Al1 | 1.21 1.57 -1.67 | 0.00 0.00 0.00 | 0.00 0.00 | 2.57 2.57", "Al2 | 1.18 -1.50 -1.23 | -0.01 0.00 0.01 | 0.00 0.00 | 2.57 2.57", "Al3 | 1.10 1.61 1.25 | -0.01 -0.02 0.00 | 0.01 0.00 | 2.58 2.58", "O2 | -2.09 -1.65 -0.32 | 0.02 0.01 -0.02 | 0.65 0.00 | -1.10 -1.68", "O3 | -0.45 1.48 2.12 | -0.01 0.02 0.01 | 0.02 0.00 | -1.68 -1.69", "O4 | -2.31 1.67 -0.28 | 0.01 -0.01 0.00 | 0.70 0.71 | -1.07 -1.06", "Al4 | -1.29 -2.80 1.00 | -0.05 0.07 -0.08 | 0.01 0.00 | 2.59 2.59", "Al5 | -1.28 -2.74 -1.70 | -0.05 0.03 0.05 | 0.01 0.00 | 2.59 2.59", "Al6 | -3.73 -1.27 -1.16 | 0.09 -0.03 0.07 | 0.01 0.00 | 2.59 2.59", "O5 | -2.02 -3.96 -0.29 | 0.01 -0.08 0.01 | 0.08 0.00 | -1.67 -1.73", "O6 | -4.32 2.72 -0.27 | 0.00 0.00 0.00 | 0.15 0.14 | -1.60 -1.61", "O7 | 0.21 2.92 4.14 | 0.00 0.01 0.01 | 0.00 0.00 | -1.72 -1.72", "O8 | -5.12 -1.28 -2.44 | 0.01 0.01 0.01 | 0.00 0.00 | -1.73 -1.72"]}, "curves_in_HSE06": {"columns": "x | Q in u½Å | the cell's energy in eV above its own minimum, of Cl_O–v_Al(+2) | of Cl_O–v_Al(+1). Brackets mark a point that the curve leaves out, as one charge's electrons are changing their state there or before it, and a dash one that wasn't obtained.", "points": ["-1.74 | -2.95 | 2.595 | –", "-1.27 | -2.16 | 1.397 | –", "-0.83 | -1.41 | 0.599 | (1.804)", "-0.40 | -0.69 | 0.142 | 1.246", "0.00 | 0.00 | 0.000 | 0.818", "0.25 | 0.42 | 0.054 | 0.524", "0.50 | 0.85 | 0.213 | 0.247", "0.75 | 1.27 | 0.466 | 0.064", "1.00 | 1.70 | 0.778 | 0.000", "1.37 | 2.33 | (1.237) | 0.149", "1.74 | 2.96 | – | 0.611", "2.12 | 3.59 | – | 1.411", "2.50 | 4.23 | – | 2.613"]}, "host_crystal": {"primitive_cell_Å": ["-4.7596 0.0000 0.0000", "2.3798 -4.1219 0.0000", "-2.3798 1.3740 4.3321"], "supercell_matrix": [[-2, -3, -1], [0, 2, -1], [3, 0, -1]], "nearest_image_Å": 12.7, "means_over_directions_in_r²SCAN": {"optical_permittivity": 3.1, "static_permittivity": 10.1, "mean_longitudinal_optical_phonon_meV": 108}, "masses_of_one_band_and_valley_in_HSE06": {"electron": {"density_of_states": 0.38, "harmonic_mean": 0.38}, "hole": {"density_of_states": 2.1, "harmonic_mean": 0.9}}}, "notes_on_the_results": {"notes_with_values_in_HSE06_unless_they_name_another_method": ["The search for starts, in HSE06 or r²SCAN, met a state well under its own lowest Cl_O–v_Al(+2), at this charge or another, in which the host had rearranged further or another defect had formed. That state wasn't taken as a start.", "In the search for starts Cl_O–v_Al(+2) had another spin within 0.1 eV, so its spin is undecided.", "In the search for starts Cl_O–v_Al(+1) had another spin within 0.1 eV, so its spin is undecided.", "In r²SCAN the search's lowest Cl_O–v_Al(+1) had a net spin of 3 μB, but that method's values here are at HSE06's spin.", "In HSE06 the level stops moving along the line before it reaches the conduction band. An excited state, which an extended curve may follow, or other motions could still take it there, so this doesn't show that electrons are captured slowly.", "In HSE06 the carrier moves to other atoms on the way to the conduction band, and the curves follow it. Its first orbital might still reach the band.", "In r²SCAN an atom ended over 0.25 Å from its start, so the values are for another structure than HSE06's.", "In r²SCAN a curve has a hump between the minima, so the straight line is a poor path, and its barriers, phonon energies and cross-sections may be far off."]}, "run_times": ["HSE06 relaxation and search for lower electronic states in our DFT code, 3 runs (189 atoms): 26 to 34 s each on one H100.", "HSE06 in our DFT code: both charges' relaxations, the points of both curves, and the searches for lower electronic states (189 atoms): 231 s on one H100.", "HSE06 relaxation of the perfect supercell, and band edges in the primitive cell, in our DFT code (190 atoms): 22 s on one H200.", "HSE06 electron–phonon couplings with the band edges in our DFT code (189 atoms): 134 s on one H100.", "DD-r²SCAN in our DFT code: both charges' relaxations, the points of both curves, and the searches for lower electronic states (189 atoms): 229 s on one H100.", "DD-r²SCAN relaxation of the perfect supercell, and band edges in the primitive cell, in our DFT code (190 atoms): 14 s on one H200.", "HISS in our DFT code: both charges' relaxations, the points of both curves, and the searches for lower electronic states (189 atoms): 336 s on one H100.", "HISS relaxation of the perfect supercell, and band edges in the primitive cell, in our DFT code (190 atoms): 28 s on one H200.", "r²SCAN in our DFT code: both charges' relaxations, the points of both curves, and the searches for lower electronic states (189 atoms): 1,303 s on 32 vCPUs (Intel Xeon 6975P-C).", "r²SCAN relaxation of the perfect supercell, and band edges in the primitive cell, in our DFT code (190 atoms): 12 s on 32 vCPUs (AMD EPYC)."]}